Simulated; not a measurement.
{"material": "amorphous SiO₂/largely crystalline HfO₂ with an oxide layer of 50% Sn and 50% W, at 10.9×10¹⁴ cations/cm²", "family": "thinner and thicker dipole layers between amorphous silica and largely crystalline hafnia", "design": {"dopant": "W", "codopant": "Sn", "share": 50, "cations": 12}, "added_cations_1e14_per_cm2": {"Sn": 5.44, "W": 5.44}, "method": "Learned potentials made this structure. NEP89 quenched the two films, and PET-MAD relaxed them, and then, with every mass set to 25 u, melted the middle of the stack at 5000 K, held it at 3200 K for 4.5 ps, cooled it to 1400 K in 9 ps and then to 100 K, and relaxed it. r²SCAN at 500 eV (PAW, Γ point, dipole correction) then relaxed it for up to 12 steps, towards 0.12 eV/Å. Atoms tagged 0 stayed where the potentials put them, and those tagged 2 moved as one body. The undoped stacks' and crystalline oxides' values were calculated beforehand in the DFT code, with the same PAW files. A threshold shift is the vacuum step of a blank, which is the same stack with a layer of HfO₂, less this stack's. The blank's layer has as many cations as this one. What HSE06 adds to the blank is taken from a blank with eight. No cell was tested for whether bonds still join the silica to the hafnia.", "check_against_measurements": "At this dose the method failed its check. With La, Al and Y, mean shifts from the blank were 0.37 V off, where predicting no shift gives 0.29, though the three came out in the measured order. From the stack with no layer, which wasn't the check's zero, they were 0.20 V off. The measured values were interpolated or scaled from other doses, and the other elements and quantities are unchecked at this one. No measured shift was compared for Sn. No measured shift was compared for W.", "limits": "There is no silicon channel, gate metal or fixed charge, and the layer was put at the interface by hand. The potentials have no explicit long-range electrostatics. PET-MAD's energies favour large dipoles more than r²SCAN's do, so it probably exaggerates differences between layers. The slab's free faces can set its gap. The melt's height is fixed by an assumed volume for each oxide, which the added thickness mostly repeats.", "note": "This is one small glass. Its step scatters from glass to glass by 0.6 to 1.2 V, depending on the layer, so only the mean of many is a prediction. A state's shares are as the DFT code divides it among the atoms, and another division would give other shares.", "zero_of_the_shifts": "The blank only adds HfO₂ to HfO₂, which should shift nothing, yet its vacuum step lies 0.41 ± 0.05 V from that of the stack with no layer, for an unknown cause. So the zero of these shifts is unsure by about that much, and those from the blank were mostly more negative than the measured ones.", "threshold_shift_of_all_cells_V": {"mean": -0.424, "standard_error": 0.084, "cells": 115, "mean_from_the_stack_with_no_layer": -0.031}, "r2SCAN": {"vacuum_step_hafnia_less_silica_eV": -0.62, "slab_gap_eV": 1.924, "highest_filled_state_shares": {"O": 0.95, "Si": 0.0, "Hf": 0.04, "W": 0.0, "Sn": 0.0}, "lowest_empty_state_shares": {"O": 0.4, "Si": 0.01, "Hf": 0.0, "W": 0.55, "Sn": 0.03}, "threshold_shift_V": -1.303, "largest_force_left_eV_per_angstrom": 0.082, "dopants": {"Sn": {"effective_coordination_number": 4.92, "oxygen_bond_angstrom": 2.016, "share_of_its_oxygens_on_Si": 0.25, "share_of_its_oxygens_on_Hf": 0.54}, "W": {"effective_coordination_number": 4.58, "oxygen_bond_angstrom": 1.835, "share_of_its_oxygens_on_Si": 0.11, "share_of_its_oxygens_on_Hf": 0.48}}, "Si_O_Si_bridges": 43, "oxygens_on_one_Si": 10, "O_O_bonds": 0}, "structure_from_the_learned_potentials": {"cell_angstrom": [10.5, 10.5, 32.0], "elements": "O O O O O O Si O Si Si Si O O O O O Si Si Si O O O O O O Si Si Si O O O Si O O O O Si O O O O Si O O O O Si Si O O Si Si O O Si O O O O O Si Si Si Si O O O Si O O O Si O O Hf O O Hf Hf Hf O O O Hf O O O O Hf O O O Hf O O Hf O O O O Hf O Hf O O Hf O O O O O O Hf Hf Hf O Hf Hf O O O Hf Hf O Hf O O O Hf O Hf O O O O O O O O Hf Hf O O Hf W O O O O O O W W O O O Sn O Sn O O O O O O O O W O O Sn O O O O O Sn O W O O O O W Sn Sn", "tags": "010001100100101110101101100111011110100001101111011100001100000110101010222211121121122122122121222111221222211122111111122211121211212121222211111111111111111111111111111111111111111111", "positions_angstrom": [[2.609, 7.785, 8.413], [7.536, 4.412, 10.816], [5.663, 5.964, 8.63], [4.306, 8.141, 6.465], [8.296, 1.01, 6.302], [4.454, 5.959, 14.467], [8.023, 10.133, 11.501], [8.242, 5.737, 7.625], [5.286, 4.387, 8.564], [7.953, 7.402, 12.836], [10.488, 8.053, 6.579], [6.395, 3.799, 7.555], [2.524, 1.705, 11.915], [2.153, 3.563, 5.845], [5.221, 3.666, 9.977], [1.122, 9.914, 9.608], [1.921, 3.202, 12.123], [8.825, 5.439, 6.139], [1.3, 8.312, 9.241], [3.838, 4.085, 7.902], [4.516, 0.933, 10.36], [2.714, 3.954, 13.302], [0.274, 1.742, 6.135], [6.407, 2.444, 11.93], [8.727, 5.504, 17.243], [6.728, 1.001, 6.632], [0.624, 3.317, 6.379], [1.086, 8.935, 14.578], [7.958, 6.747, 9.848], [9.404, 0.221, 10.926], [6.477, 1.127, 8.26], [5.664, 0.289, 9.421], [0.354, 3.212, 12.76], [6.809, 10.274, 10.462], [4.678, 0.651, 13.115], [6.797, 8.0, 7.649], [0.559, 3.685, 9.606], [1.538, 8.068, 6.061], [9.853, 0.628, 8.329], [2.889, 5.972, 6.39], [6.051, 10.086, 6.208], [2.563, 8.144, 11.926], [0.351, 2.125, 10.04], [4.785, 4.361, 5.485], [3.135, 9.627, 11.662], [1.804, 3.985, 10.67], [3.754, 0.626, 11.782], [10.48, 0.577, 9.776], [9.567, 6.902, 5.841], [9.944, 4.807, 10.056], [4.952, 6.295, 12.956], [8.656, 5.545, 10.72], [9.976, 4.324, 5.809], [4.895, 9.647, 8.53], [7.15, 6.618, 8.442], [6.222, 2.207, 5.648], [1.624, 8.214, 13.261], [1.562, 7.666, 10.719], [7.487, 4.775, 5.376], [0.604, 3.731, 7.934], [3.409, 4.463, 6.368], [5.507, 8.925, 7.211], [6.265, 3.812, 5.934], [6.11, 3.87, 11.304], [3.787, 7.105, 12.15], [0.049, 7.833, 8.231], [10.383, 2.393, 15.439], [2.859, 7.511, 6.83], [8.854, 6.151, 12.244], [9.984, 9.557, 6.23], [7.725, 0.25, 13.037], [9.77, 0.587, 6.722], [8.867, 3.571, 24.61], [1.874, 8.822, 24.617], [7.117, 10.236, 25.095], [3.617, 1.176, 26.624], [7.06, 2.269, 22.633], [1.972, 8.712, 22.518], [1.844, 3.35, 22.467], [5.369, 2.323, 26.198], [0.19, 4.728, 23.01], [5.159, 2.337, 20.53], [3.622, 8.867, 26.575], [0.181, 0.689, 21.123], [0.193, 3.67, 18.513], [1.87, 6.1, 24.807], [7.12, 6.427, 26.619], [6.897, 7.466, 22.222], [7.118, 4.986, 25.094], [1.869, 3.572, 24.613], [7.243, 4.328, 19.219], [5.372, 3.569, 24.611], [3.618, 10.235, 25.099], [10.204, 5.215, 15.209], [8.868, 8.82, 24.613], [5.143, 3.87, 19.126], [0.12, 6.426, 26.622], [5.367, 0.848, 24.81], [7.119, 1.177, 26.62], [2.766, 4.001, 16.549], [2.091, 4.134, 18.418], [3.591, 2.098, 22.35], [8.868, 2.324, 26.195], [3.62, 3.618, 26.569], [1.746, 2.101, 20.686], [1.871, 7.571, 26.199], [1.869, 0.85, 24.809], [0.118, 1.178, 26.622], [3.621, 6.425, 26.62], [1.806, 7.283, 20.946], [3.381, 2.682, 19.002], [3.572, 4.658, 22.873], [0.119, 10.237, 25.098], [3.619, 4.986, 25.094], [8.766, 8.627, 22.42], [0.124, 7.523, 22.872], [5.393, 3.277, 22.466], [7.348, 5.868, 21.114], [7.234, 4.778, 22.87], [1.762, 4.714, 20.901], [5.591, 5.045, 17.335], [5.37, 7.572, 26.195], [1.869, 2.323, 26.197], [0.118, 8.868, 26.573], [5.285, 8.862, 22.493], [3.66, 7.422, 22.745], [4.89, 10.338, 20.995], [8.869, 0.847, 24.807], [0.205, 6.093, 21.51], [5.367, 8.82, 24.611], [4.899, 9.238, 19.276], [7.129, 9.831, 22.982], [5.37, 6.098, 24.805], [4.197, 8.336, 17.467], [7.116, 8.869, 26.57], [2.14, 10.304, 21.16], [7.119, 3.62, 26.572], [3.61, 9.878, 23.123], [0.116, 3.619, 26.569], [0.119, 4.987, 25.095], [8.87, 7.572, 26.198], [8.87, 6.099, 24.808], [0.032, 9.992, 22.817], [8.82, 3.162, 22.54], [10.297, 6.504, 16.708], [0.255, 0.364, 19.034], [3.623, 5.29, 19.211], [9.018, 7.059, 20.958], [4.698, 7.771, 20.524], [2.347, 9.597, 15.407], [4.983, 8.617, 14.716], [4.102, 9.336, 15.975], [9.91, 3.582, 14.322], [6.61, 10.207, 18.59], [6.377, 7.067, 12.854], [5.846, 2.328, 17.763], [3.528, 6.098, 21.184], [7.233, 0.934, 15.37], [9.346, 9.635, 18.639], [9.744, 7.779, 17.906], [9.088, 9.662, 20.638], [1.179, 5.965, 17.58], [10.446, 10.048, 14.391], [9.063, 1.985, 20.733], [8.347, 1.819, 17.927], [8.276, 8.587, 11.797], [6.828, 7.424, 16.543], [6.986, 6.13, 17.643], [0.51, 7.743, 15.554], [8.219, 3.244, 14.015], [3.832, 4.154, 14.923], [5.339, 2.946, 14.941], [8.409, 7.95, 14.307], [5.032, 0.267, 16.454], [5.27, 4.855, 12.262], [6.842, 6.968, 19.227], [8.526, 9.872, 14.8], [8.432, 9.947, 16.844], [6.881, 0.992, 17.298], [0.151, 2.172, 22.682], [3.523, 0.158, 18.987], [9.1, 4.569, 20.971], [5.392, 4.896, 20.998], [3.451, 1.271, 20.478], [8.969, 3.285, 19.268], [6.256, 1.729, 13.713]]}, "structure_after_r2SCAN": {"cell_angstrom": [10.5, 10.5, 32.0], "elements": "O O O O O O Si O Si Si Si O O O O O Si Si Si O O O O O O Si Si Si O O O Si O O O O Si O O O O Si O O O O Si Si O O Si Si O O Si O O O O O Si Si Si Si O O O Si O O O Si O O Hf O O Hf Hf Hf O O O Hf O O O O Hf O O O Hf O O Hf O O O O Hf O Hf O O Hf O O O O O O Hf Hf Hf O Hf Hf O O O Hf Hf O Hf O O O Hf O Hf O O O O O O O O Hf Hf O O Hf W O O O O O O W W O O O Sn O Sn O O O O O O O O W O O Sn O O O O O Sn O W O O O O W Sn Sn", "tags": "010001100100101110101101100111011110100001101111011100001100000110101010222211121121122122122121222111221222211122111111122211121211212121222211111111111111111111111111111111111111111111", "positions_angstrom": [[2.609, 7.785, 8.413], [7.61, 4.257, 10.555], [5.663, 5.964, 8.63], [4.306, 8.141, 6.465], [8.296, 1.01, 6.302], [4.534, 5.82, 14.339], [8.103, 9.993, 11.372], [8.242, 5.737, 7.625], [5.286, 4.387, 8.564], [7.966, 7.279, 12.705], [10.488, 8.053, 6.579], [6.395, 3.799, 7.555], [2.567, 1.566, 11.849], [2.153, 3.563, 5.845], [5.194, 3.629, 9.952], [1.186, 9.908, 9.562], [2.049, 3.096, 12.029], [8.825, 5.439, 6.139], [1.304, 8.298, 9.234], [3.838, 4.085, 7.902], [4.587, 0.861, 10.373], [2.887, 3.829, 13.172], [0.274, 1.742, 6.135], [6.508, 2.323, 11.763], [8.607, 5.151, 16.833], [6.728, 1.001, 6.632], [0.624, 3.317, 6.379], [1.094, 8.74, 14.512], [7.971, 6.698, 9.84], [9.474, 0.152, 10.879], [6.477, 1.127, 8.26], [5.712, 0.245, 9.406], [0.476, 3.091, 12.647], [6.887, 10.118, 10.341], [4.748, 0.547, 13.069], [6.797, 8.0, 7.649], [0.63, 3.65, 9.588], [1.538, 8.068, 6.061], [9.853, 0.628, 8.329], [2.889, 5.972, 6.39], [6.051, 10.086, 6.208], [2.622, 8.003, 11.88], [0.401, 2.097, 10.023], [4.785, 4.361, 5.485], [3.204, 9.49, 11.645], [1.922, 3.908, 10.594], [3.804, 0.498, 11.758], [10.538, 0.555, 9.743], [9.567, 6.902, 5.841], [10.049, 4.793, 10.054], [5.017, 6.202, 12.841], [8.682, 5.441, 10.622], [9.976, 4.324, 5.809], [4.895, 9.647, 8.53], [7.15, 6.618, 8.442], [6.222, 2.207, 5.648], [1.764, 8.002, 13.266], [1.537, 7.632, 10.704], [7.487, 4.775, 5.376], [0.604, 3.731, 7.934], [3.409, 4.463, 6.368], [5.507, 8.925, 7.211], [6.265, 3.812, 5.934], [6.213, 3.77, 11.184], [3.817, 6.909, 11.983], [0.049, 7.833, 8.231], [10.362, 2.124, 15.244], [2.859, 7.511, 6.83], [8.792, 5.963, 12.176], [9.984, 9.557, 6.23], [7.755, 0.106, 12.876], [9.77, 0.587, 6.722], [8.809, 3.058, 24.232], [1.816, 8.309, 24.239], [7.06, 9.723, 24.717], [3.56, 0.663, 26.246], [6.997, 1.772, 22.24], [1.911, 8.259, 22.148], [1.755, 2.868, 22.073], [5.311, 1.81, 25.82], [0.151, 4.239, 22.617], [5.104, 1.91, 20.147], [3.565, 8.354, 26.197], [0.124, 0.201, 20.742], [0.082, 3.302, 18.112], [1.813, 5.588, 24.429], [7.062, 5.914, 26.241], [6.841, 6.98, 21.879], [7.061, 4.473, 24.716], [1.812, 3.06, 24.234], [7.173, 3.972, 18.858], [5.314, 3.056, 24.233], [3.561, 9.722, 24.72], [10.281, 4.984, 14.981], [8.811, 8.307, 24.235], [5.071, 3.48, 18.785], [0.063, 5.914, 26.243], [5.31, 0.336, 24.431], [7.062, 0.664, 26.242], [2.703, 3.81, 16.356], [1.974, 3.771, 18.229], [3.515, 1.617, 21.941], [8.81, 1.811, 25.817], [3.563, 3.105, 26.191], [1.667, 1.636, 20.255], [1.814, 7.058, 25.821], [1.812, 0.337, 24.431], [0.061, 0.665, 26.244], [3.563, 5.912, 26.242], [1.767, 6.808, 20.613], [3.309, 2.285, 18.64], [3.48, 4.171, 22.463], [0.062, 9.724, 24.72], [3.562, 4.473, 24.715], [8.692, 8.122, 22.091], [0.06, 7.028, 22.516], [5.343, 2.792, 22.091], [7.281, 5.407, 20.757], [7.184, 4.277, 22.488], [1.63, 4.218, 20.45], [5.488, 4.651, 16.967], [5.312, 7.06, 25.817], [1.812, 1.81, 25.819], [0.061, 8.355, 26.195], [5.231, 8.404, 22.139], [3.616, 6.942, 22.417], [4.903, 9.906, 20.634], [8.811, 0.334, 24.429], [0.14, 5.639, 21.143], [5.31, 8.308, 24.232], [5.016, 8.804, 18.972], [7.067, 9.341, 22.619], [5.312, 5.585, 24.427], [4.164, 7.904, 17.2], [7.059, 8.356, 26.192], [2.103, 9.844, 20.732], [7.062, 3.107, 26.193], [3.545, 9.404, 22.725], [0.059, 3.106, 26.19], [0.061, 4.474, 24.716], [8.812, 7.06, 25.82], [8.812, 5.586, 24.429], [0.037, 9.497, 22.442], [8.749, 2.667, 22.177], [10.202, 6.235, 16.501], [0.088, -0.179, 18.684], [3.58, 4.916, 18.921], [8.954, 6.601, 20.579], [4.659, 7.366, 20.204], [2.25, 9.464, 15.434], [4.616, 8.333, 14.404], [4.015, 9.033, 15.822], [9.945, 3.352, 14.15], [6.821, 9.798, 18.396], [6.367, 7.103, 12.704], [5.798, 1.921, 17.51], [3.498, 5.662, 20.863], [7.288, 0.795, 15.16], [9.03, 9.239, 18.412], [9.434, 7.403, 17.664], [8.972, 9.237, 20.401], [0.997, 5.694, 17.499], [10.483, 9.835, 14.157], [9.016, 1.547, 20.341], [8.342, 1.508, 17.593], [8.418, 8.462, 11.7], [6.655, 7.044, 16.143], [6.875, 5.774, 17.254], [0.496, 7.544, 15.472], [8.248, 3.061, 13.786], [3.92, 4.044, 14.868], [5.423, 2.839, 14.804], [8.438, 7.767, 14.181], [5.191, -0.193, 16.24], [5.516, 4.785, 12.208], [6.726, 6.613, 18.841], [8.575, 9.709, 14.551], [8.357, 9.618, 16.519], [6.888, 0.645, 17.024], [0.093, 1.678, 22.295], [3.614, -0.267, 18.589], [9.025, 4.12, 20.63], [5.347, 4.459, 20.662], [3.388, 0.825, 20.078], [8.905, 2.918, 18.94], [6.337, 1.661, 13.561]]}, "run_times": ["melt and quench of 2 cells with the learned potential PET-MAD, 64 runs (186 atoms): 2,515 to 9,291 s each on 4 vCPUs (AMD EPYC, Intel Xeon).", "r²SCAN relaxation, 127 runs (186 atoms): 167 to 864 s each on 16 vCPUs (AMD EPYC, Intel Xeon).", "HSE06 single point, 4 runs (186 atoms): 613 to 890 s each on 16 vCPUs (AMD EPYC)."]}